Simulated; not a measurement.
{"formula": "Ti2RhPd", "space_group": "P4/mmm", "property": "magnetic ground state among collinear orders", "method": {"name": "r²SCAN", "program": "dft", "known_error": "On metals with no moment on V to Ni or in an f shell in our tests, it told rightly whether a magnet has a net moment or is an antiferromagnet in 4 of 7, gave moments to 7 of 18 that have no magnetic order, and made weak magnets' moments several times too large. Its competing phases and elements may have used any of our builds. Put on one zero, their energies agreed within 0.13 meV per atom in nine of ten, but about one magnetic run in fifty ended in another state."}, "notes": ["The moments are spins alone, and a site's is that within a sphere whose radius is about 0.4 of its atom's shortest bond.", "r²SCAN can give a metal moments that are too large, or that the real one lacks, and can choose the wrong order."], "caution": "Some of these results are doubtful; see the notes after them.", "structure": {"cell": {"a": 4.075, "c": 3.63}, "sites": [["Ti", "2e", 0, 0.5, 0.5], ["Rh", "1a", 0, 0, 0], ["Pd", "1c", 0.5, 0.5, 0]], "relaxed_in": "r²SCAN", "starting_structure": "a calculated one from the Alexandria database"}, "values": {"magnetic_order": "antiferromagnetic", "kind_of_order_is_decided_in_this_method": true, "net_moment_μB_per_formula_unit": 0.0, "site_moments_μB": {"Ti": [0.5, -0.5]}, "list_of_orders": [{"order": "the ground state's order (spins opposed in none of the Ti–Ti pairs at 2.88 Å, all at 3.65 Å and none at 4.07 Å)", "energy_meV_per_magnetic_atom": -9.5}, {"order": "parallel spins", "energy_meV_per_magnetic_atom": 0}, {"order": "spins opposed in half of the Ti–Ti pairs at 2.88 Å, none at 3.65 Å and all at 4.07 Å (0.3 μB on Ti)", "energy_meV_per_magnetic_atom": 14.3}, {"order": "spins opposed in half of the Ti–Ti pairs at 2.88 Å, none at 3.65 Å and half at 4.07 Å (0.3 μB on Ti)", "energy_meV_per_magnetic_atom": 15.7}]}, "ground_state": {"method": "r²SCAN", "program": "dft", "energy_above_hull_meV_per_atom": 50}, "notes_on_the_results": {"notes": ["By their coarse meshes of k-points, the list's energies can be several meV off.", "Spins are parallel out to 2.88 Å, and opposed in all of the Ti–Ti pairs at 3.63 Å and in none at 4.08 Å. The spins form alternating (001) layers, 3.6 Å apart.", "This is the lowest state found from ten collinear starts. The list's distances and energies, per Ti, are from rougher runs with fewer k-points, on the structure relaxed from parallel spins. With the two compared states relaxed and with the full k-points, this state lies 10.2 meV per Ti below parallel spins. The list leaves out further states, from +17.4 up."]}}